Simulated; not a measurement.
{"material": "amorphous Si₅₂B₃₇Mg₁₁ oxynitride with 17% N", "family": "silicate glasses and oxynitrides", "design": {"base": "Si", "second": "Mg", "second_percent": 11, "third": "B", "third_percent": 37, "fourth": null, "fourth_percent": 0, "nitrogen": 17}, "nominal_atomic_percent": {"B": 14.39, "Mg": 4.28, "N": 10.39, "O": 50.72, "Si": 20.22}, "method": "One cell of this glass, which learned potentials quenched from the melt and DFT then relaxed. One cell's values scatter about the glass's. Springs kept the hot anions from pairing. So fast a quench leaves more disorder than a real glass has, and the composition may really crystallise or unmix. VASP then calculated the cells in r²SCAN+rVV10 at one k-point, without spin. A cell counts as relaxed if no force is over 0.15 eV/Å. A learned potential proposes how the ions follow a strain or a field, and directions in which it slides are pinned. That can leave one cell's modulus a fifth too high. The moduli are Voigt's averages, an upper bound. Neighbours are counted within 1.32 times the cation's usual distance to its three nearest anions, and their means are over the cations. The mean bond length averages each kind of bond's median. The formation energy is from the elements' crystals and molecules, whose runs had their own cutoff and k-meshes, with no correction. The electrons' responses are plain r²SCAN's. The spectrum is of independent electrons on a finer mesh, with the empty bands raised by HSE06's shift. Tauc's line is fitted where α is 30,000 to 200,000 per cm, and no gap is given where it ends well below the cells' lowest transitions. The index is at 633 nm, from ε∞ in a finite field, with that spectrum's dispersion.", "check_against_measurements": {"summary": "Against measurements on dense films and bulk glasses of oxides and oxynitrides, this method's mean error, and its root-mean-square error in a change, were: density 1% low and 5% (45 cases); Young's modulus 18% low and 21% (29 cases); index 1% high and 3% (34 cases); dielectric constant κ 3% low and 37% (76 cases); Tauc gap 13% low and 23% (31 cases, and 1 with no value). Over amorphous materials of all sorts, they were 1% high and 2% for 50 bond lengths, and 1% high and 13% for 53 coordination numbers. No formation energy or thermal conductivity was compared.", "properties": {"density": {"bar": "met", "least_change_taken_as_resolved": "12%"}, "Young's modulus": {"bar": "missed, with an error in a change of 21% (23% among films), against a bar of 11% and 64% for predicting no change", "least_change_taken_as_resolved": "26%"}, "refractive index": {"bar": "missed, with an error in a change of 4.1% among films, against a bar of 3.5% and 19% for predicting no change", "least_change_taken_as_resolved": "7%"}, "dielectric constant κ": {"bar": "missed, with an error in a change of 37% (45% among films), against a bar of 15% and 90% for predicting no change", "least_change_taken_as_resolved": "57%"}, "Tauc gap": {"bar": "missed, with an error in a change of 23%, against a bar of 9% and 39% for predicting no change", "least_change_taken_as_resolved": "26%"}, "mean bond length": {"bar": "missed, with an error in a change of 2.7% among films, against a bar of 2% and 22% for predicting no change", "least_change_taken_as_resolved": "4%"}, "mean coordination number": {"bar": "missed, with an error in a change of 13% (15% among films), against a bar of 10% and 69% for predicting no change", "least_change_taken_as_resolved": "17%"}}}, "caution": "Some of these results are doubtful; see the notes after them.", "atoms_in_the_cell": {"B": 15, "Mg": 5, "N": 11, "O": 51, "Si": 20}, "density_g_per_cm3": 2.292, "youngs_modulus_gpa": 61.427, "mean_coordination": 3.675, "mean_bond_length_angstrom": 1.638, "formation_energy_ev_per_atom": -2.408, "static_dielectric_constant": 4.813, "refractive_index": 1.577, "tauc_gap_ev": 5.834, "bulk_modulus_gpa": 48.503, "shear_modulus_gpa": 23.829, "electronic_dielectric_constant": 2.45, "hse06_gap_between_levels_at_gamma_ev": 4.65, "failures": [], "structure_from_the_learned_potential": {"cubic_cell_side_angstrom": 10.961, "positions_angstrom": {"B": [[0.082, 10.762, 0.966], [10.672, 2.789, 3.798], [4.647, 4.669, 9.233], [9.381, 9.136, 0.648], [1.122, 2.078, 1.841], [10.681, 6.998, 5.97], [5.996, 1.222, 6.927], [1.426, 0.777, 7.509], [0.378, 4.426, 1.878], [0.568, 8.443, 1.297], [2.934, 0.17, 9.041], [4.395, 9.528, 0.505], [4.747, 6.511, 7.474], [3.831, 8.935, 4.446], [6.483, 7.634, 5.808]], "Mg": [[9.65, 6.898, 9.799], [1.898, 3.83, 4.916], [7.111, 6.387, 8.328], [7.037, 9.724, 10.106], [0.602, 9.415, 7.15]], "N": [[4.083, 10.675, 1.437], [0.056, 1.145, 1.441], [0.98, 7.564, 6.268], [8.404, 7.037, 2.886], [0.232, 0.549, 6.873], [0.658, 3.241, 2.654], [0.105, 2.789, 5.108], [5.888, 7.034, 6.788], [4.695, 2.057, 10.784], [10.715, 3.355, 7.755], [10.182, 7.957, 0.883]], "O": [[2.083, 1.965, 7.729], [2.056, 10.585, 8.123], [5.179, 5.816, 8.628], [5.104, 3.75, 2.008], [9.104, 3.002, 0.809], [7.206, 8.235, 4.968], [10.197, 5.824, 6.526], [8.902, 9.662, 6.741], [2.277, 6.394, 10.519], [9.937, 10.318, 0.249], [3.301, 8.545, 5.62], [6.795, 3.861, 10.92], [2.027, 3.965, 9.315], [7.901, 8.114, 9.055], [5.082, 1.782, 6.13], [8.848, 1.592, 6.667], [10.615, 5.478, 2.392], [6.282, 9.995, 2.732], [4.109, 0.653, 8.581], [7.539, 4.425, 2.411], [8.007, 9.239, 0.889], [2.422, 1.939, 1.448], [4.601, 3.518, 8.525], [8.807, 9.622, 3.466], [2.033, 4.479, 6.709], [6.272, 1.672, 8.229], [5.26, 9.683, 10.478], [3.739, 8.317, 0.621], [4.468, 4.747, 10.576], [2.887, 6.105, 4.651], [0.939, 9.767, 1.348], [8.206, 0.684, 1.806], [5.24, 1.328, 3.406], [4.05, 10.24, 4.206], [1.458, 7.543, 1.729], [6.158, 3.427, 4.448], [8.28, 10.639, 8.773], [8.814, 5.673, 0.495], [8.714, 5.409, 8.566], [0.797, 4.492, 0.57], [5.449, 5.769, 3.641], [3.443, 6.029, 1.99], [9.452, 2.289, 3.355], [3.451, 6.62, 7.247], [2.566, 0.325, 10.338], [3.495, 3.033, 4.4], [6.742, 0.143, 6.52], [9.809, 7.714, 5.153], [0.122, 5.667, 9.172], [10.374, 8.585, 8.681], [4.21, 8.03, 3.484]], "Si": [[7.8, 10.169, 2.322], [4.896, 1.985, 9.06], [10.447, 2.066, 6.512], [1.335, 5.126, 10.161], [10.127, 4.949, 7.897], [3.987, 6.426, 3.466], [4.89, 2.382, 4.619], [3.458, 1.034, 0.571], [8.656, 8.07, 4.093], [9.421, 1.774, 1.835], [1.52, 3.496, 7.814], [4.879, 10.813, 2.933], [2.801, 7.077, 0.938], [2.533, 7.117, 5.964], [8.064, 4.233, 0.893], [6.104, 4.366, 3.157], [8.244, 0.184, 7.114], [9.481, 6.52, 1.82], [5.239, 3.563, 0.437], [8.948, 9.147, 8.304]]}}, "structure_relaxed_by_dft": {"cubic_cell_side_angstrom": 10.957, "positions_angstrom": {"B": [[0.095, 10.768, 0.973], [10.665, 2.801, 3.801], [4.639, 4.667, 9.225], [9.394, 9.137, 0.639], [1.125, 2.096, 1.842], [10.657, 6.986, 5.969], [5.993, 1.191, 6.924], [1.413, 0.768, 7.512], [0.396, 4.449, 1.892], [0.584, 8.438, 1.304], [2.925, 0.16, 9.035], [4.397, 9.543, 0.512], [4.743, 6.515, 7.459], [3.835, 8.93, 4.467], [6.463, 7.657, 5.791]], "Mg": [[9.63, 6.876, 9.8], [1.897, 3.819, 4.904], [7.105, 6.373, 8.316], [7.03, 9.713, 10.084], [0.606, 9.409, 7.154]], "N": [[4.059, 10.672, 1.457], [0.061, 1.16, 1.445], [0.957, 7.566, 6.247], [8.363, 7.032, 2.873], [0.214, 0.552, 6.884], [0.671, 3.26, 2.663], [0.098, 2.791, 5.112], [5.877, 7.052, 6.779], [4.691, 2.054, 10.777], [10.714, 3.345, 7.763], [10.19, 7.957, 0.887]], "O": [[2.07, 1.958, 7.735], [2.04, 10.563, 8.123], [5.178, 5.807, 8.612], [5.105, 3.749, 2.011], [9.092, 3.008, 0.797], [7.192, 8.262, 4.958], [10.183, 5.818, 6.545], [8.923, 9.646, 6.738], [2.299, 6.406, 10.502], [9.953, 10.321, 0.238], [3.27, 8.541, 5.623], [6.783, 3.876, 10.905], [2.031, 3.973, 9.308], [7.906, 8.1, 9.055], [5.088, 1.756, 6.12], [8.835, 1.59, 6.658], [10.601, 5.49, 2.393], [6.279, 9.986, 2.706], [4.092, 0.658, 8.563], [7.537, 4.427, 2.403], [8.012, 9.241, 0.865], [2.427, 1.958, 1.442], [4.594, 3.51, 8.517], [8.808, 9.616, 3.449], [2.033, 4.473, 6.696], [6.271, 1.651, 8.229], [5.26, 9.749, 10.485], [3.774, 8.312, 0.613], [4.453, 4.747, 10.571], [2.876, 6.101, 4.649], [0.936, 9.767, 1.383], [8.201, 0.688, 1.796], [5.247, 1.328, 3.398], [4.078, 10.234, 4.228], [1.48, 7.535, 1.723], [6.173, 3.411, 4.451], [8.29, 10.626, 8.77], [8.809, 5.681, 0.49], [8.704, 5.4, 8.58], [0.825, 4.519, 0.586], [5.45, 5.753, 3.663], [3.465, 6.031, 1.99], [9.449, 2.3, 3.343], [3.439, 6.627, 7.25], [2.567, 0.322, 10.335], [3.507, 3.043, 4.405], [6.744, 0.106, 6.53], [9.762, 7.684, 5.159], [0.116, 5.66, 9.183], [10.391, 8.567, 8.68], [4.232, 8.021, 3.51]], "Si": [[7.799, 10.162, 2.302], [4.893, 1.978, 9.052], [10.436, 2.067, 6.512], [1.348, 5.138, 10.161], [10.117, 4.937, 7.911], [3.991, 6.418, 3.474], [4.897, 2.373, 4.619], [3.456, 1.037, 0.577], [8.635, 8.067, 4.082], [9.415, 1.778, 1.821], [1.523, 3.494, 7.812], [4.881, 10.805, 2.935], [2.826, 7.079, 0.932], [2.512, 7.104, 5.969], [8.056, 4.243, 0.881], [6.109, 4.356, 3.161], [8.253, 0.171, 7.11], [9.472, 6.536, 1.826], [5.229, 3.566, 0.437], [8.963, 9.132, 8.304]]}}, "notes_on_the_results": {"known_limit": "Over the 6 cells of amorphous Si₅₂B₃₇Mg₁₁ oxynitride with 17% N, 5 of the 86 B atoms have only two neighbours. The learned potential's fast quench often leaves such atoms, so boron's coordination here, and the properties that depend on it, needn't be a real glass's."}, "run_times": ["melt and quench on the learned potential PET-MAD-S 1.6 (with VASP's single points, to correct its pressure), 6 runs (98 to 103 atoms): 6,618 to 7,263 s each on 4 vCPUs (AMD EPYC).", "r²SCAN+rVV10 relaxation in VASP, 6 runs (98 to 103 atoms): 182 to 350 s each on 16 vCPUs (AMD EPYC, Intel Xeon).", "r²SCAN response to a field in VASP, 4 runs (98 to 102 atoms): 997 to 1,699 s each on 16 vCPUs (AMD EPYC).", "r²SCAN+rVV10 force constants in VASP, 4 runs (98 to 102 atoms): 416 to 735 s each on 16 vCPUs (AMD EPYC, Intel Xeon).", "r²SCAN+rVV10 elastic constants in VASP, 6 runs (98 to 103 atoms): 388 to 953 s each on 16 vCPUs (AMD EPYC).", "HSE06 levels in VASP, 4 runs (98 to 102 atoms): 158 to 179 s each on 16 vCPUs (AMD EPYC, Intel Xeon).", "r²SCAN optical spectrum in VASP, 4 runs (98 to 102 atoms): 373 to 710 s each on 16 vCPUs (AMD EPYC, Intel Xeon).", "r²SCAN response to a field in VASP (again, by damped steps, as the Born charges had missed their sum rule) (102 atoms): 2,164 s on 16 vCPUs (AMD EPYC)."]}